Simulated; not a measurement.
{"formula": "Ba5In4Po4S7", "space_group": "Imm2", "property": "orbital make-up of the electronic states", "method": {"name": "r²SCAN+rVV10, with Löwdin's projections of the states", "program": "our DFT code", "known_error": "In our tests on 61 crystals, our DFT code and VASP agreed within 0.05 eV on a centre and 1 point on a share nine times in ten, but another choice of orbitals often changes a share by 10 to 60% of itself, and typically moves a centre by 0.1 eV, or by 0.3 for an early metal's d and 0.7 for a metal's p."}, "notes": ["Our DFT code projects the states on free atoms' orbitals, made orthogonal by Löwdin's method, and our own script averages over energy, so counts and shares are approximate.", "A shell's centre is the mean energy of the middle 80% of its filled states, over all its element's atoms, and its marks are the means around their 10% and 90% points. Its count includes its share of the bonds, so a formally empty shell has one too.", "Energies are from the valence-band top, and states are counted down to −17 eV. A shell may have gaps between its marks, so its centre is a mean and needn't be a level. Weight in a distant band can pull a mark far out, and the centre too.", "The shares of the highest filled and the lowest empty state are means over any states that are degenerate with them. Those within 0.3 eV can differ, since a flatter band nearby can outweigh that state.", "The rest of the states lies in shells that aren't named, such as most elements' outer s, or in no orbital, as between the atoms. Most metals' empty p shells aren't projected on, so their neighbours' counts and shares take in part of that weight.", "The empty d shell of Ba is projected on for the shares, and not for the counts.", "The d shell of Ba is wide enough to take in part of the neighbours' states, so its weight in the filled states can be too high.", "These states are calculated without spin–orbit coupling, which would split Ba 5p, In 5p and Po 6p, and could mix or swap the make-up of the band edges.", "The remaining notes are on the crystal's structure and ground state.", "Nearly all the compounds of Po from which the hull is built are copies of like elements' compounds, so a missing competing phase is likelier than usual.", "The ground state's two gaps alone don't show whether spin–orbit coupling has inverted the bands.", "Without spin–orbit coupling, the gap in r²SCAN+rVV10 of a compound of Pb, Bi or Po can be far wider than the real one, as it is in PbTe and Bi₂Te₃.", "With spin–orbit coupling a gap in r²SCAN+rVV10 is usually too narrow, unless the bands are inverted, so it needn't be nearer the real one than the gap without."], "values": {"filled_shells": {"Ba 5p": {"electrons_per_atom": 6.0, "centre_eV": -12.91, "lower_mark_eV": -13.5, "upper_mark_eV": -11.8}, "In 5s": {"electrons_per_atom": 1.0, "centre_eV": -6.15, "lower_mark_eV": -12.6, "upper_mark_eV": -4.2}, "In 5p": {"electrons_per_atom": 1.7, "centre_eV": null, "lower_mark_eV": null, "upper_mark_eV": -1.6}, "Po 6p": {"electrons_per_atom": 4.6, "centre_eV": -1.8, "lower_mark_eV": -4.3, "upper_mark_eV": -0.7}, "S 3p": {"electrons_per_atom": 5.1, "centre_eV": -2.24, "lower_mark_eV": -4.2, "upper_mark_eV": -1.2}}, "shares_within_0.3_eV_of_the_valence_band_top_percent": {"Po 6p": 78, "S 3p": 13, "Ba 5d": 4, "In 5p": 2, "In 5s": 1, "the rest": 3}, "shares_within_0.3_eV_of_the_conduction_band_bottom_percent": {"Po 6p": 28, "In 5s": 27, "In 5p": 9, "S 3p": 7, "Ba 5d": 7, "the rest": 22}, "shares_of_the_highest_filled_state_percent": {"Po 6p": 76, "S 3p": 14, "Ba 5d": 4, "In 5p": 2, "In 5s": 2, "the rest": 2}, "shares_of_the_lowest_empty_state_percent": {"Po 6p": 27, "In 5s": 27, "In 5p": 7, "Ba 5d": 7, "S 3p": 5, "the rest": 27}}, "structure": {"cell": {"a": 4.434, "b": 39.554, "c": 7.395}, "sites": [["Ba", "2a", 0, 0, 0], ["Ba", "4d", 0, 0.1128, 0.1624], ["Ba", "4d", 0, 0.1829, 0.6589], ["In", "4d", 0, 0.3034, 0.6371], ["In", "4d", 0, 0.4467, 0.0089], ["Po", "4d", 0, 0.089, 0.6638], ["Po", "4d", 0, 0.2408, 0.0616], ["S", "2b", 0, 0.5, 0.1844], ["S", "4d", 0, 0.3423, 0.8924], ["S", "4d", 0, 0.3488, 0.407], ["S", "4d", 0, 0.4479, 0.6755]], "relaxed_in": "r²SCAN+rVV10", "starting_structure": "a guess, made by putting other elements into another crystal's structure, with its cell estimated from like compounds, by learned potentials and a fit to DFT's volumes"}, "ground_state": {"method": "r²SCAN+rVV10", "program": "our DFT code", "energy_above_hull_meV_per_atom": 13, "magnetic_order": "none"}, "notes_on_the_results": {"notes": ["Part of In 5p lies far down, among the s bands, which pull its lower mark down to −12.8 eV, and can pull its centre too, which comes out at −5.07 eV, so neither is given as a value.", "The highest energy at which Ba 5p holds most of the states is −12.60 eV, with no empty range between that and the next filled states."]}, "run_times": {"this_property": ["Our DFT code, r²SCAN+rVV10 single point with density of states, 2 runs (20 atoms, 6×6×6 k-mesh, 13×13×13 k-mesh for the density of states): 6.8 to 14 min each on 16 vCPUs.", "Of these, the runs added for the analysis of the shells (methods run: r²SCAN+rVV10) used 1.8 vCPU-hours.", "Of these, the runs added for the analysis of the band edges (methods run: r²SCAN+rVV10) used 3.8 vCPU-hours.", "A calculation may also rest on runs that weren't added for it."]}}